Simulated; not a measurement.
{"formula": "Ba6SbP3", "space_group": "P2_1/m", "property": "Bader charges", "method": {"name": "r²SCAN+rVV10, with Bader's analysis of the density", "program": "our DFT code", "known_error": "In our tests on over 100 crystals, our DFT code's and VASP's mean charges of an element differed by 0.01 e in the median, and by about 0.3 e at most, in perchlorates, where our DFT code's match a calculation with all the electrons."}, "notes": ["A Bader charge is not an oxidation state: in a salt it's usually smaller, and in an alloy it also counts how the atoms share the space.", "Our own script averages the atoms' charges, and gives any maximum of the density on a bond between two like atoms of a non-metal or metalloid to those atoms.", "The values leave out spin–orbit coupling.", "The remaining notes are on the crystal's structure and ground state.", "Without spin–orbit coupling, a narrow gap in r²SCAN+rVV10 of a compound of Sb, Te, Hg or Tl can be too wide as well as too narrow."], "values": {"mean_charges_e": {"Ba": 1.28, "Sb": -1.89, "P": -1.92}, "mean_basin_volumes_Å3": {"Ba": 32.9, "Sb": 58.2, "P": 47.3}}, "structure": {"cell": {"a": 12.9, "b": 4.836, "c": 13.345, "beta": 107.23}, "sites": [["Ba", "2e", 0.0307, 0.25, 0.398], ["Ba", "2e", 0.103, 0.25, 0.9432], ["Ba", "2e", 0.3789, 0.25, 0.5447], ["Ba", "2e", 0.58, 0.25, 0.9104], ["Ba", "2e", 0.6998, 0.25, 0.242], ["Ba", "2e", 0.7778, 0.25, 0.7271], ["Sb", "2e", 0.4408, 0.25, 0.3008], ["P", "2e", 0.0466, 0.25, 0.1693], ["P", "2e", 0.3376, 0.25, 0.912], ["P", "2e", 0.816, 0.25, 0.4945]], "relaxed_in": "r²SCAN+rVV10", "starting_structure": "a calculated one from the Alexandria database"}, "ground_state": {"method": "r²SCAN+rVV10", "program": "our DFT code", "energy_above_hull_meV_per_atom": 17, "magnetic_order": "none"}, "run_times": {"this_property": ["Our DFT code, r²SCAN+rVV10 single point with Bader charges (20 atoms, 48 k-points): 33 s on 16 vCPUs (AMD EPYC)."]}}